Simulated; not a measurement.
{"formula": "Zr5Sb3P", "space_group": "P6_3/mcm", "property": "electric field gradients and quadrupole couplings", "method": {"name": "r²SCAN", "program": "dft", "known_error": "In our tests on 74 crystals, 83 quadrupole couplings of various elements lay typically 10% from the measured ones, and within 25% four times in five, though small ones can be far off."}, "notes": ["The gradients are for atoms at rest. Vzz is the tensor's principal value of largest size. A coupling is the size of eQVzz/h, for the isotope's tabulated quadrupole moment Q (Stone, IAEA, INDC(NDS)-0833, 2021). A site's number counts its element's sites in the structure's order.", "Spin–orbit coupling is left out, which can move the gradients at and beside Sb. In our tests it moved some heavy elements' by next to nothing, and Bi's in Bi₂Se₃ by over half."], "caution": "Some of these results are doubtful; see the notes after them.", "values": {"sites": {"Zr1": {"Vzz_1e21_V_per_m2": -2.66, "asymmetry": 0.0, "isotope": "91Zr", "quadrupole_coupling_size_MHz": 11.3, "highest_NQR_line_MHz": 3.4}, "Zr2": {"Vzz_1e21_V_per_m2": 4.93, "asymmetry": 0.72, "isotope": "91Zr", "quadrupole_coupling_size_MHz": 21.0, "highest_NQR_line_MHz": 5.81}, "Sb": {"Vzz_1e21_V_per_m2": 13.5, "asymmetry": 0.43, "Vzz_axis": "along c", "isotope": "121Sb", "quadrupole_coupling_size_MHz": 177, "highest_NQR_line_MHz": 51.3}, "P": {"Vzz_1e21_V_per_m2": 0.72, "asymmetry": 0.0}}}, "structure": {"cell": {"a": 8.521, "c": 6.012}, "sites": [["Zr", "4d", "1/3", "2/3", 0], ["Zr", "6g", 0.2505, 0, 0.25], ["Sb", "6g", 0.6004, 0, 0.25], ["P", "2b", 0, 0, 0]], "relaxed_in": "r²SCAN", "starting_structure": "a calculated one from the Materials Project"}, "ground_state": {"method": "r²SCAN", "program": "dft", "energy_above_hull_meV_per_atom": 19, "magnetic_order": "none"}, "notes_on_the_results": {"notes": ["By Löwdin's projections, Sb's p orbital along the axis of Vzz holds 1.17 electrons, and the two across it 1.24 each on average. These counts move charge from anions to cations, so they compare only between sites with like neighbours, and to about 0.03 electron. In our tests an imbalance of under 0.2 electron followed the gradient poorly.", "At Zr1, Zr2 and P, a coarser mesh of k-points may change the gradient by up to a quarter, or by 0.04 × 10²¹ V/m² where it is small."]}, "run_times": {"this_property": ["r²SCAN single point with electric field gradients (18 atoms, 704 k-points): 14 s on 16 vCPUs (AMD EPYC).", "r²SCAN single point with electric field gradients (18 atoms, 288 k-points): 33 s on 4 vCPUs (AMD EPYC).", "r²SCAN single point (18 atoms, 288 k-points): 43 s on 4 vCPUs (AMD EPYC).", "Together these used 8.8 vCPU-minutes."]}}